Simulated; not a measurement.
{"formula": "MgCl2", "space_group": "P-3m1", "property": "Seebeck coefficient against doping and temperature", "of": {"carriers": "electrons"}, "method": {"name": "Boltzmann equation at a constant relaxation time, on r²SCAN's bands with spin–orbit coupling and without rVV10", "program": "The DFT code and BoltzTraP2 26.3.1", "known_error": "In our only tests with gaps over 1 eV in r²SCAN, on three oxides and TiCoSb, whose gaps reach 2.2 eV, it fell short of all 14 measured coefficients, typically by a third."}, "notes": ["BoltzTraP2 interpolated the bands from 115 k-points that symmetry leaves distinct, and misses further points near the edges by about 1 meV.", "Each mass is that of one parabolic band with as many electrons and the same conductivity or Seebeck coefficient.", "The values without an axis are for grains of all orientations side by side.", "While one sign of carrier conducts, the coefficient depends on how the relaxation time changes with energy, and not on its length. The second set of values has scattering in proportion to the density of states, which in doped crystals missed measurements by more, nearly always falling short, and sometimes had the wrong sign.", "The highest power factor is sought among the dopings of 10¹⁷ to 10²¹ per cm³ that give the coefficient the carriers' own sign, and leave the Fermi level within 0.5 eV of the gap.", "Doping only moves the Fermi level in the static crystal's bands, which is crude at 10²¹ per cm³. Phonon drag and polarons are left out, and whether the crystal can be so doped or so heated isn't calculated.", "The remaining notes are on the crystal's structure and ground state.", "The gap of a halide in r²SCAN+rVV10 is typically 25 to 35% too narrow, by our tests."], "caution": "Some of these results are doubtful; see the notes after them.", "structure": {"cell": {"a": 3.622, "c": 5.83}, "sites": [["Mg", "1a", 0, 0, 0], ["Cl", "2d", "1/3", "2/3", 0.2347]], "relaxed_in": "r²SCAN+rVV10", "starting_structure": "a measured one from the Crystallography Open Database"}, "values": {"net_doping_per_cm3": [1e+18, 1e+19, 1e+20, 1e+21], "seebeck_coefficient_microvolt_per_K": {"300 K": [-371, -183, -54, null], "600 K": [-461, -266, -102, null], "900 K": [-514, -318, -140, null]}, "seebeck_coefficient_with_scattering_by_density_of_states_microvolt_per_K": {"300 K": [-322, -143, -33, null], "600 K": [-412, -220, -67, null], "900 K": [-464, -269, -98, null]}, "seebeck_coefficient_by_axis_microvolt_per_K": {"a": {"300 K": [-371, -184, -54, null], "600 K": [-461, -267, -102, null], "900 K": [-515, -319, -141, null]}, "c": {"300 K": [-370, -183, -53, null], "600 K": [-460, -266, -100, null], "900 K": [-513, -316, -138, null]}}, "conductivity_over_relaxation_time_1e18_per_ohm_m_s": {"300 K": [0.073, 0.72, 6.8, null], "600 K": [0.071, 0.7, 6.7, null], "900 K": [0.068, 0.68, 6.6, null]}, "conductivity_over_relaxation_time_by_axis_1e18_per_ohm_m_s": {"a": {"300 K": [0.078, 0.78, 7.4, null], "600 K": [0.076, 0.76, 7.3, null], "900 K": [0.074, 0.74, 7.1, null]}, "c": {"300 K": [0.061, 0.6, 5.7, null], "600 K": [0.059, 0.59, 5.6, null], "900 K": [0.057, 0.57, 5.4, null]}}, "fermi_level_above_the_conduction_band_bottom_eV": {"300 K": [-0.04, 0.03, 0.19, null], "600 K": [-0.15, -0.02, 0.18, null], "900 K": [-0.27, -0.08, 0.16, null]}, "conductivity_mass_in_electron_masses": {"300 K": [0.39, 0.39, 0.41, null], "600 K": [0.4, 0.4, 0.42, null], "900 K": [0.41, 0.41, 0.43, null]}, "seebeck_mass_in_electron_masses": {"300 K": [0.38, 0.39, 0.39, null], "600 K": [0.39, 0.39, 0.39, null], "900 K": [0.39, 0.39, 0.4, null]}, "highest_power_factor_over_relaxation_time_1e10_W_per_m_K2_s": {"300 K": 2.6, "600 K": 7.2, "900 K": 13}, "doping_at_that_power_factor_per_cm3": {"300 K": 2e+19, "600 K": 6e+19, "900 K": 1e+20}, "seebeck_coefficient_at_that_power_factor_microvolt_per_K": {"300 K": -130, "600 K": -134, "900 K": -135}, "gap_of_these_bands_eV": 6.4}, "ground_state": {"method": "r²SCAN+rVV10", "program": "dft", "energy_above_hull_meV_per_atom": 0, "magnetic_order": "none"}, "notes_on_the_results": {"notes": ["The bands have a gap of 6.40 eV, against a gap of 6.41 eV without spin–orbit coupling.", "Within 0.3 eV of their bottom, the conduction bands have minima at Γ (one valley).", "A null Seebeck coefficient at one doping is where the Fermi level would lie over 0.5 eV beyond the gap, which wasn't calculated."]}, "run_times": {"this_property": ["r²SCAN single point, 2 runs (3 atoms): 4 s (196 k-points) and 6 s (700 k-points) on 4 vCPUs.", "r²SCAN single point with band energies, 2 runs (3 atoms, 196 k-points): 5 s (bands at 3 k-points) and 7 s (bands at 117 k-points) on 4 vCPUs (AMD EPYC).", "r²SCAN+SOC single point with band energies, 3 runs (3 atoms, 196 k-points): from 9 s (bands at 54 k-points) to 10 s (bands at 80 k-points) on 4 vCPUs (Intel Xeon), summing to 28 s.", "BoltzTraP2, band interpolation and Boltzmann transport (3 atoms, 6 bands, 115 irreducible k-points): 8 s on 4 vCPUs (AMD EPYC).", "BoltzTraP2, band interpolation and search for valleys (3 atoms, 6 bands, 115 irreducible k-points): 4 s on 4 vCPUs (AMD EPYC).", "Together these used 4.1 vCPU-minutes."]}}